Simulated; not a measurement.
{"formula": "C10H14B2CdCl4N2O4", "space_group": "P-1", "property": "doping limits", "method": {"name": "r²SCAN+rVV10 supercells of the charged native defects, at one k-point, corrected for their size, and set against HSE06's band edges", "program": "VASP 6.6.1, with our DFT code for the band edges and the permittivity, and pydefect 0.10.1 for the correction", "known_error": "Where two crystals' limits differed by 0.75 eV or more, the one with the lower value had reached the higher measured carrier density in 26 of 26 p-type pairs, mostly against three oxides, and 36 of 47 n-type ones, and in wide gaps the limits can be too hopeful by 0.7 eV or more."}, "notes": ["A limit is the Fermi level at which the first of these native defects costs nothing, and says nothing of whether a dopant dissolves or is shallow. The growth may be as rich in Cl as the element is at 0 K, and isn't limited by the hot gas.", "The remaining notes are on the crystal's structure and ground state.", "The gap in r²SCAN+rVV10 is typically 20 to 30% too narrow, by our tests."], "structure": {"cell": {"a": 3.756, "b": 7.839, "c": 14.106, "alpha": 84.73, "beta": 81.66, "gamma": 79.11}, "sites": [["N", "2i", 0.4742, 0.3855, 0.7794], ["H", "2i", 0.0525, 0.0433, 0.3113], ["H", "2i", 0.1099, 0.1098, 0.5451], ["H", "2i", 0.3062, 0.5107, 0.4519], ["H", "2i", 0.3257, 0.2248, 0.2034], ["H", "2i", 0.399, 0.2821, 0.8232], ["H", "2i", 0.4707, 0.5243, 0.897], ["H", "2i", 0.5124, 0.7512, 0.3394], ["Cd", "1a", 0, 0, 0], ["B", "2i", 0.1851, 0.1916, 0.409], ["C", "2i", 0.3037, 0.345, 0.3378], ["C", "2i", 0.3574, 0.4962, 0.3755], ["C", "2i", 0.3621, 0.3369, 0.2381], ["C", "2i", 0.4678, 0.6306, 0.3156], ["C", "2i", 0.4767, 0.4737, 0.1805], ["O", "2i", 0.0696, 0.0523, 0.3799], ["O", "2i", 0.198, 0.2047, 0.5034], ["Cl", "2i", 0.0953, 0.0449, 0.8088], ["Cl", "2i", 0.3858, 0.2373, 0.0027]], "relaxed_in": "r²SCAN+rVV10", "starting_structure": "a measured one from the Crystallography Open Database"}, "values": {"host_band_gap_eV": 3.58, "p_type_limit_above_valence_band_eV": null, "n_type_limit_below_conduction_band_eV": null, "growth_for_these_limits": "the one that needs the least gas", "are_only_lower_bounds": true}, "ground_state": {"method": "r²SCAN+rVV10", "program": "our DFT code", "energy_above_hull_meV_per_atom": 184, "magnetic_order": "none"}, "notes_on_the_results": {"notes": ["The limits are from vacancies of N, H, Cd, B, C, O and Cl; the vacancy of a whole BC₅NH₇O₂ group; interstitial N, H, Cd, B, C, O and Cl; the antisites N on H, N on Cd, N on B, N on C, N on O, N on Cl, H on N, H on Cd, H on B, H on C, H on O, H on Cl, Cd on N, Cd on H, Cd on B, Cd on C, Cd on O, Cd on Cl, B on N, B on H, B on Cd, B on C, B on O, B on Cl, C on N, C on H, C on Cd, C on B, C on O, C on Cl, O on N, O on H, O on Cd, O on B, O on C, O on Cl, Cl on N, Cl on H, Cl on Cd, Cl on B, Cl on C and Cl on O. Of the sites of H and C, only three each were calculated. Net charges are in brackets, with any spin. The elements' usual charges are no guide here, so each is taken with its electrons paired at growing charges of both signs, up to one that is too great for it, and beyond 4 only as far as its ions' full charges lead. Unpaired electrons are tried where one of those states has a level for them. A listed state needn't be the defect's stable one anywhere in the gap, and at a high charge may include carriers that the host traps beside it. A defect that rebuilds its bonds in a way that wasn't calculated may cost less, which would make a limit too hopeful. No group was calculated as an interstitial. The supercell has 111 atoms, and its images lie 9.3 Å apart. There, at one mean-value k-point, away from Γ, VASP relaxed 846 defect structures with PBEsol, and then, with r²SCAN+rVV10, each defect's best at each charge that it held. A relaxation stops, often at its first step in the second functional, once it is predicted to gain under 4 meV more in the first or 8 meV in the second, and that gain is counted. One that runs out of steps may have up to 50 meV left. The size correction (after Kumagai and Oba) uses a static permittivity of 4.4 to 6.0 by axis.", "Aligned by the mean electrostatic potential, HSE06's valence-band top lies 0.53 eV below r²SCAN+rVV10's, and its conduction-band bottom 0.39 eV above r²SCAN+rVV10's, whose gap is 2.65 eV with the supercell's settings. HSE06 can make a gap this wide too narrow, and both limits too hopeful. In our tests the limits were up to 0.7 eV too hopeful in main-group oxides and nitrides, and the gaps fell shortest in salts, while those of titanates and a tantalate were about right. The chemical potentials are bounded by the crystal's competing phases, calculated in our DFT code with r²SCAN+rVV10 at 0 K, and by H₂, N₂ and O₂ at 1000 K and 1 bar, with free energies from CODATA and the NIST-JANAF tables. Any lower form of its own formula is ignored. These energies put the crystal 184 meV per atom above its competing phases of other formulas, so it is taken as level with them, which narrows the chemical potentials' range or fixes them. No growth is in equilibrium with so unstable a crystal. Its own atoms' chemical potentials are on average 0.18 eV higher than those that are used, and one element's may be many times that, which could shift a limit either way.", "p-type limit: not settled, since a calculation gave no energy for the B vacancy (+), H on B (2+), B on N (2+) and Cl on B (4+), the atoms didn't settle around one form of interstitial Cd (2+) and the whole cell rearranged around the BC₅NH₇O₂ vacancy (+), which might pin first. The structures that did settle put it at 1.35 eV or more, counted from the valence-band top into the gap. With the Fermi level at that value, interstitial H (+) costs nothing. This is with chemical potentials, counted from the elements at 0 K, of −1.82 eV for N, −0.32 eV for H, −2.09 eV for Cd, −2.34 eV for B, 0.00 eV for C, −2.75 eV for O and −1.13 eV for Cl, in equilibrium with elemental C, solid CH₄ from the Materials Project, solid HBO₂ from the Materials Project, solid NH₄Cl from the Materials Project, solid NH₄CdCl₃ from the Materials Project, solid (H₃O)Cl from the Materials Project and solid B₂O₃ from the Materials Project. By these energies the crystal can't form from H₂, N₂ and O₂ at 1000 K and 1 bar (−0.71 eV for H, −1.03 eV for N and −1.10 eV for O), so the growth that needs the least of those gases is taken, whether or not it is the best. For p-type doping it is usually the worst.", "In that growth, with the Fermi level at the valence-band top, the formation energies, in the order in which the donors would pin it, are −1.35 eV for interstitial H (+), −1.26 eV for the Cl vacancy (+), −1.89 eV for H on Cl (2+), −0.84 eV for Cl on O (+), −0.82 eV for C on B (+), −1.30 eV for interstitial Cd (2+), −0.60 eV for O on N (+), −0.35 eV for the H vacancy (+), −0.71 eV for interstitial B (3+), −0.22 eV for the N vacancy (+), −0.34 eV for B on H (2+), −0.45 eV for Cd on Cl (3+), 0.12 eV for B on Cd (+), 0.33 eV for Cd on Cl (2+, spin 1/2), 0.34 eV for B on Cd (2+, spin 1/2), 0.19 eV for H on O (+), 0.24 eV for H on C (+), 0.32 eV for Cd on H (+), 0.68 eV for C on H (2+, spin 1/2), 0.36 eV for N on C (+), 1.55 eV for C on H (3+), 0.85 eV for interstitial Cl (+), 1.71 eV for H on Cd (2+, spin 1/2), 0.87 eV for interstitial Cd (+, spin 1/2), 2.89 eV for H on Cd (3+), 2.25 eV for O on C (2+), 2.40 eV for Cl on C (2+, spin 1/2), 2.46 eV for Cd on O (2+), 1.42 eV for B on H (+, spin 1/2), 1.55 eV for O on H (+), 4.81 eV for N on H (3+, spin 1/2), 1.75 eV for Cd on Cl (+), 3.63 eV for N on H (2+), 3.73 eV for Cl on Cd (2+, spin 1/2), 1.89 eV for Cl on C (+), 1.93 eV for B on C (+), 1.95 eV for C on H (+), 4.10 eV for N on B (2+), 2.67 eV for O on C (+, spin 1/2), 3.11 eV for interstitial N (+), 6.48 eV for N on Cd (2+, spin 1/2), 3.46 eV for N on H (+, spin 1/2), 3.55 eV for Cl on Cd (+), 4.22 eV for N on B (+, spin 1/2), 4.90 eV for Cd on O (+, spin 1/2), 5.52 eV for Cd on B (+) and 6.32 eV for N on Cd (+). Where a defect costs more at a greater charge, by these energies it never takes that charge with the Fermi level in the gap. For the N vacancy (2+), the H vacancy (3+), the Cd vacancy (2+), the Cd vacancy (4+), the C vacancy (2+), the BC₅NH₇O₂ vacancy (3+), interstitial N (3+), interstitial B (+), interstitial C (2+), interstitial C (4+), interstitial O (2+), a lower form of interstitial Cl (+), a lower form of N on H (2+), N on Cd (3+), N on Cl (2+), N on Cl (4+), H on N (2+), H on Cd (+), a lower form of H on Cd (3+), a lower form of H on C (+), H on C (3+), H on C (5+), a lower form of H on O (+), H on Cl (4+), Cd on N (+), Cd on N (3+), Cd on C (2+), Cd on C (4+), Cd on C (6+), a lower form of Cd on O (2+), Cd on O (4+), a lower form of Cd on Cl (3+), a lower form of B on H (2+), B on Cd (3+), B on O (+), B on O (3+), B on O (5+), B on Cl (2+), B on Cl (4+), C on N (+), C on N (3+), a lower form of C on H (+), C on Cd (2+), C on Cd (4+), C on O (2+), C on Cl (+), C on Cl (3+), O on H (3+), O on Cd (2+), O on Cd (4+), O on B (+), a lower form of O on C (2+), O on Cl (+), Cl on N (2+), Cl on H (2+), Cl on Cd (3+), Cl on B (2+), a lower form of Cl on C (+) and Cl on C (3+) there is only a rough estimate from PBEsol, by which each would pin the Fermi level later. Interstitial H (+) has 2 Cl at 1.48 to 1.67 Å.", "n-type limit: not settled, since a calculation gave no energy for N on Cd (3−) and H on B (2−), which might pin first. The structures that did settle put it at 2.40 eV or more, counted from the conduction-band bottom into the gap. With the Fermi level at that value, the BC₅NH₇O₂ vacancy (−) costs nothing. This is with chemical potentials, counted from the elements at 0 K, of −1.24 eV for N, −0.32 eV for H, −0.94 eV for Cd, −2.56 eV for B, 0.00 eV for C, −2.63 eV for O and −1.71 eV for Cl, in equilibrium with elemental C, solid CH₄ from the Materials Project, solid HBO₂ from the Materials Project, solid NH₄Cl from the Materials Project, solid NH₄CdCl₃ from the Materials Project, solid H₃BO₃ from the Materials Project and solid Cd₃B₇O₁₃Cl (structure by analogy). By these energies the crystal can't form from H₂, N₂ and O₂ at 1000 K and 1 bar (−0.71 eV for H, −1.03 eV for N and −1.10 eV for O), so the growth that needs the least of those gases is taken, whether or not it is the best. For p-type doping it is usually the worst. The limit depends on how stable solid Cd₃B₇O₁₃Cl really is, for which only a predicted structure was used.", "In that growth, with the Fermi level at the conduction-band bottom, the formation energies, in the order in which the acceptors would pin it, are −2.40 eV for the BC₅NH₇O₂ vacancy (−), −1.16 eV for C on N (−), −0.90 eV for the B vacancy (−), −0.56 eV for the N vacancy (−), 0.23 eV for O on H (−), 0.24 eV for H on C (−), 0.29 eV for interstitial H (−), 0.84 eV for the Cd vacancy (2−), 0.96 eV for H on N (2−), 0.57 eV for the H vacancy (−), 0.58 eV for H on N (−, spin 1/2), 0.61 eV for O on Cl (−), 0.75 eV for N on O (−), 0.76 eV for N on C (−), 0.84 eV for C on B (−), 2.00 eV for interstitial O (2−), 2.11 eV for the C vacancy (2−), 1.18 eV for H on Cd (−), 2.59 eV for C on O (2−), 1.40 eV for B on C (−), 1.49 eV for interstitial Cl (−), 1.54 eV for the C vacancy (−, spin 1/2), 3.17 eV for B on N (2−), 1.60 eV for Cl on C (−), 3.45 eV for O on C (2−), 3.76 eV for N on Cl (2−), 4.11 eV for interstitial C (2−), 2.06 eV for Cd on N (−), 2.22 eV for O on C (−, spin 1/2), 2.29 eV for O on N (−), 4.80 eV for Cd on C (2−), 4.97 eV for O on Cd (2−), 5.18 eV for C on Cl (2−, spin 1/2), 2.68 eV for interstitial O (−, spin 1/2), 3.00 eV for interstitial C (−, spin 1/2), 3.00 eV for Cd on H (−), 3.06 eV for C on O (−, spin 1/2), 3.30 eV for B on N (−, spin 1/2), 3.35 eV for the Cd vacancy (−, spin 1/2), 6.76 eV for N on H (2−), 3.41 eV for C on H (−), 3.51 eV for interstitial N (−), 3.54 eV for N on Cl (−, spin 1/2), 3.81 eV for Cl on Cd (−), 3.88 eV for O on B (−), 4.31 eV for Cd on C (−, spin 1/2), 5.94 eV for N on H (−, spin 1/2), 6.31 eV for B on O (−) and 6.76 eV for N on Cd (−). Where a defect costs more at a greater charge, by these energies it never takes that charge with the Fermi level in the gap. For a lower form of interstitial N (−), a lower form of N on H (2−), a lower form of N on Cd (−), a lower form of N on Cl (2−), Cd on B (−), a lower form of Cd on C (2−), a lower form of B on O (−), B on Cl (2−), C on Cl (−), a lower form of O on Cd (2−), O on Cd (−), O on B (3−), a lower form of O on C (2−), a lower form of O on Cl (−), Cl on Cd (3−), Cl on B (2−), a lower form of Cl on C (−) and Cl on C (3−) there is only a rough estimate from PBEsol, by which each would pin the Fermi level later. Around the BC₅NH₇O₂ vacancy (−), its 4 nearest C (at first 3.26 to 3.64 Å away) move about 0.1 Å inwards, its 6 nearest H (at first 3.49 to 3.97 Å away) move about 0.05 Å inwards, its nearest B (at first 3.64 Å away) moves about 0.05 Å inwards, its nearest N (at first 3.83 Å away) moves about 0.1 Å inwards, and its 2 nearest O (at first 3.83 to 3.97 Å away) move about 0.05 Å inwards, counted from where the group's middle was.", "The N vacancy (3+), the B vacancy (3+), the B vacancy (2+), the C vacancy (4+), the C vacancy (3+), the O vacancy (2+), the O vacancy (+), the Cl vacancy (3+), the Cl vacancy (2+), the BC₅NH₇O₂ vacancy (5+), interstitial H (3+), interstitial H (2+), interstitial Cd (4+), interstitial Cd (3+), interstitial O (4+), interstitial O (3+), interstitial Cl (3+), interstitial Cl (2+), N on H (4+), N on B (4+), N on B (3+), N on C (3+), N on C (2+), N on O (+), H on N (4+), H on N (3+), H on B (4+), H on O (3+), H on O (2+), Cd on N (5+), Cd on H (3+), Cd on H (2+), Cd on B (3+), Cd on B (2+), B on N (4+), B on H (4+), B on H (3+), B on C (3+), B on C (2+), C on B (3+), C on B (2+), C on O (4+), C on O (3+), O on N (3+), O on N (2+), O on B (3+), O on B (2+), O on C (4+), O on Cl (3+), Cl on N (4+), Cl on N (3+), Cl on H (4+), Cl on O (3+) and Cl on O (2+) are left out, since each doesn't hold that charge here, and takes electrons from the valence band or from distant atoms. Interstitial B (2+), the N vacancy (3−), the H vacancy (3−), the H vacancy (2−), the Cd vacancy (4−), the Cd vacancy (3−), the B vacancy (3−), the C vacancy (4−), the O vacancy (2−), the O vacancy (−), the Cl vacancy (−), the BC₅NH₇O₂ vacancy (3−), interstitial N (3−), interstitial N (2−), interstitial H (3−), interstitial H (2−), interstitial Cd (2−), interstitial Cd (−), interstitial B (−), interstitial C (4−), interstitial O (4−), interstitial O (3−), interstitial Cl (3−), interstitial Cl (2−), N on H (4−), N on H (3−), N on Cd (5−), N on B (2−), N on B (−), N on C (3−), N on C (2−), N on O (3−), N on O (2−), N on Cl (4−), N on Cl (3−), H on N (4−), H on Cd (3−), H on Cd (2−), H on B (4−), H on C (3−), H on C (2−), H on O (−), H on Cl (2−), H on Cl (−), Cd on N (3−), Cd on H (3−), Cd on H (2−), Cd on B (3−), Cd on B (2−), Cd on C (4−), Cd on O (2−), Cd on O (−), Cd on Cl (−), B on N (4−), B on H (2−), B on H (−), B on Cd (−), B on C (3−), B on C (2−), B on O (3−), B on O (2−), B on Cl (4−), B on Cl (3−), C on N (3−), C on N (2−), C on H (3−), C on Cd (2−), C on Cd (−), C on B (3−), C on O (4−), C on Cl (3−), O on N (3−), O on N (2−), O on H (3−), O on H (2−), O on Cd (4−), O on Cd (3−), O on B (5−), O on C (4−), O on Cl (3−), O on Cl (2−), Cl on N (2−), Cl on H (2−), Cl on H (−), Cl on B (4−) and Cl on O (−) are left out, since each doesn't hold that charge here, and gives electrons to the conduction band or to distant atoms. O on Cl (2+) is left out, since it gave no energy, so a limit may in truth lie deeper in the gap. Whether a defect holds a charge was tested only in PBEsol or r²SCAN, so a state that is left out might be held with the Fermi level between r²SCAN's band edge and HSE06's. One of the runs for each of the O vacancy (2+), interstitial N (+), interstitial C (2+), interstitial C (4+), interstitial O (2+), interstitial Cl (3+), N on H (2+), N on H (4+), N on O (+), N on Cl (4+), Cd on B (+), Cd on B (3+), Cd on C (4+), Cd on C (6+), Cd on O (4+), B on H (4+), B on C (+), B on C (3+), C on N (+), C on H (3+), C on O (2+), C on Cl (3+), O on H (+), O on Cd (2+), O on B (+), O on C (2+), O on Cl (+), O on Cl (3+), Cl on N (2+), Cl on H (4+), Cl on B (2+), the C vacancy (2−), interstitial C (2−), interstitial O (2−), N on H (2−), N on Cd (5−), N on Cl (2−), N on Cl (4−), H on N (4−), Cd on H (−), Cd on C (2−), C on H (−), C on H (3−), C on Cl (3−), O on Cd (4−), O on C (2−), O on C (4−) and Cl on Cd (3−) gave no usable energy, so a cheaper form may have been missed. A hole or an electron in a wide orbital that is made of a band's own states is taken to move with that band's edge from r²SCAN to HSE06. The formation energies above include that change, which is 0.39 eV for Cd on O (+, spin 1/2), 0.53 eV for the Cd vacancy (−, spin 1/2), 0.78 eV for interstitial C (2−), 0.39 eV for N on H (−, spin 1/2), 0.78 eV for Cd on H (−), 0.78 eV for B on O (−) and 0.78 eV for O on C (2−)."]}, "run_times": {"this_property": ["Our DFT code, r²SCAN single point, 2 runs (37 atoms): 8 s (24 k-points) and 15 s (108 k-points) on 16 vCPUs (AMD EPYC).", "Our DFT code, r²SCAN single point with band energies, 3 runs (37 atoms, 24 k-points): from 8 s (bands at 15 k-points) to 13 s (bands at 94 k-points) on 16 vCPUs (AMD EPYC), summing to 30 s.", "Our DFT code, HSE06 single point with band energies (37 atoms, 24 k-points, bands at 4 k-points): 4.9 min on 16 vCPUs (AMD EPYC).", "Our DFT code, r²SCAN single point with band energies (37 atoms, 56 k-points, bands at 4 k-points): 7 s on 16 vCPUs (AMD EPYC).", "Our DFT code, r²SCAN DFPT Γ-point phonons, permittivity and Born charges with their ground state (37 atoms, 42 k-points, further k-points of its own for the field's response): 89 s on 16 vCPUs (AMD EPYC).", "pydefect, finite-size charge corrections, 877 runs: 1 to 5 s each on 4 vCPUs, summing to 35 min.", "Our DFT code, r²SCAN DFPT permittivity and Born charges with their ground state (37 atoms, 42 k-points, further k-points of its own for the field's response): 22 s on 16 vCPUs (AMD EPYC).", "Our DFT code, RPA@r²SCAN dielectric matrix at one q-point with its ground state (37 atoms, 2 k-points, 1,680 empty bands, 150 eV screening cutoff): 41 s on 16 vCPUs (AMD EPYC).", "Our DFT code, DD-RSH-CAM single point (37 atoms, 24 k-points): 4.7 min on 16 vCPUs (Intel Xeon).", "Our DFT code, DD-RSH-CAM's screened stand-in single point with band energies (37 atoms, 24 k-points, bands at 4 k-points): 4.7 min on 16 vCPUs (AMD EPYC).", "Its runs, timed or not, include those on the perfect crystal, and any on an element, but not those behind its hull of competing phases."]}}